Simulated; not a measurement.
{"formula": "Au2F5", "space_group": "C2/c", "property": "refractive index and optical absorption", "method": {"name": "r²SCAN by independent particles, moved to HSE06's gap, without excitons, local fields, phonons or spin–orbit coupling", "program": "dft", "known_error": "We have no test on magnets, and in our tests on 54 other crystals with direct gaps over 1.2 eV, it missed the refractive index measured below the gap by 3% on average."}, "notes": ["Spin–orbit coupling, which is left out, may change the gap and this spectrum.", "The onsets share the error of HSE06's gap. We have no test on such magnets, and in our tests on 44 magnetic insulators of 3d metals HSE06 missed the measured gap by 0.7 eV on average.", "The remaining notes are on the crystal's structure and ground state.", "The ground state's band edges weren't searched for again with spin–orbit coupling, so its gap with that may be too wide. The ground state's two gaps alone don't show whether spin–orbit coupling has inverted the bands.", "r²SCAN can choose the wrong magnetic order, or give one to a crystal that really has none."], "caution": "Some of these results are doubtful; see the notes after them.", "values": {"refractive_index_at_long_wavelengths": 3.0, "electronic_permittivity": 10.5, "refractive_index_at_589_nm": 1.5, "refractive_index_at_589_nm_by_polarisation": {"nearly perpendicular to the bc plane": 0.34, "at 3° from c": 2.04, "along b": 2.13}, "birefringence_at_long_wavelengths": 2.705, "birefringence_at_589_nm": 1.792, "abbe_number": null, "onset_of_direct_absorption_at_1_per_μm_eV": 0.86, "onset_above_band_gap_eV": 0.07, "onset_of_direct_absorption_at_10_per_μm_eV": 0.98, "direct_absorption_at_589_nm_per_μm": 19, "efficiency_of_an_ideal_solar_cell_0.5_μm_thick_by_direct_absorption_percent": 24.4}, "structure": {"cell": {"a": 12.997, "b": 4.54, "c": 8.016, "beta": 111.67}, "sites": [["Au", "8f", 0.1539, 0.2287, 0.2928], ["F", "4e", 0, 0.3837, 0.25], ["F", "8f", 0.1258, 0.0952, 0.9288], ["F", "8f", 0.1878, 0.4217, 0.6637]], "relaxed_in": "r²SCAN", "starting_structure": "a calculated one from the Alexandria database"}, "ground_state": {"method": "r²SCAN", "program": "dft", "energy_above_hull_meV_per_atom": 80, "magnetic_order": "antiferromagnetic"}, "notes_on_the_results": {"notes": ["Every transition is moved up by 0.62 eV, which makes the least direct gap 0.83 eV, as in HSE06. The band gap in HSE06 is 0.79 eV, and without phonons nothing is absorbed between the two.", "The transition across r²SCAN's least direct gap is weak: its Kane energy 2|p|²/m is 0.01 eV, as a mean over polarisations. No transition at that point up to 3.0 eV higher has a mean Kane energy of 1 eV.", "Some polarisation reaches 1 per μm at 0.83 eV, and at 0.92 eV all of them do, a spread of 0.09 eV. The first polarisation lies nearly perpendicular to the bc plane and the last nearly perpendicular to the ab plane, 71° apart.", "Up to 8 eV, the mean ε₂, smoothed by 0.1 eV, has 5 peaks, of which the lowest in energy and the most prominent are 29 at 1.1 eV, 1.4 at 2.2 eV, 2.0 at 4.0 eV and 3.4 at 5.9 eV.", "Light of 589 nm lies above the direct gap, so the index there is the real part of a complex one, which we haven't tested and which can change fast with the wavelength. The mean index rises by 0.0994 from 656 to 486 nm, for an Abbe number of 5.2, which doesn't count, since the crystal absorbs at or near those wavelengths.", "The mean indices, the absorption, its onsets and the efficiency are from n and k averaged over the three principal polarisations, whose permittivities are the eigenvalues of the complex tensor. The electronic permittivity is the mean of those eigenvalues in the static limit, and so needn't be the mean index squared. At 589 nm the three polarisations have indices of 0.34, 2.03 and 2.13, and coefficients 4πk/λ of 37, 4.6 and 14 per μm. The onsets that are given for single polarisations are for linear ones, which needn't be these. Where the polarisations differ much, a real film or powder can be far from their mean, depending on its grains' size and orientation. For the first polarisation, ε₁ is negative, and a flat face would reflect 71% of the light, so the coefficient says how fast light dies away inside the crystal, and not how much of a beam is absorbed. Strong transitions at lower photon energies push at least one polarisation's ε₁ near or below zero there. Local fields and those transitions' lifetimes would move and weaken that resonance, so the values at this wavelength are only rough.", "Sunlight (AM1.5G) offers 55.2 mA/cm² above the band gap of 0.79 eV, of which a film 500 nm thick on a mirror, with no reflection at its front, absorbs 52.4. With only the radiative loss of a perfect absorber with that gap, a film's efficiency would be 24.4%. That is as uncertain as the absorption near the edge.", "The shift exceeds the gap that it corrects, so the strength of the absorption near the edge is uncertain. Where that absorption is strong, the index is uncertain too, even at long wavelengths. In a magnet one shift for all transitions is crude, and those within an ion's own shell, which colour many such crystals, are missing. Local fields would lower the index and the absorption most for light polarised perpendicular to its layers. In our tests on four layered semiconductors, that index less the one within the layers was 0.2 to 0.6 too high, so a large birefringence may be half the real one, and a small one many times too small or of the wrong sign. If p, d or f levels of Au form a band edge, spin–orbit coupling mixes them, which can brighten a weak or forbidden transition, though not one that parity forbids, and can shrink the spread between polarisations.", "The remaining notes are on the crystal's structure and ground state.", "The crystal's relaxation moved far from the starting structure.", "Another structure of this formula, one built by analogy with a form of Ag₂F₅, in space group P-1, lies 59 meV per atom below the crystal.", "In r²SCAN, a gap as narrow as this crystal's is often half the real one, or less."]}, "run_times": {"this_property": ["HSE06 single point with band energies, 2 runs (28 atoms, 18 k-points, spin-polarised): 2.5 min (bands at 8 k-points) and 2.8 min (bands at 10 k-points) on 16 vCPUs (Intel Xeon).", "r²SCAN single point with independent-particle optics (28 atoms, 240 k-points, 120-point k-mesh for the optics, 237 bands, k·p interpolation between the k-points, spin-polarised): 4.5 min on 16 vCPUs (Intel Xeon).", "r²SCAN single point with independent-particle optics (28 atoms, 240 k-points, 1 k-point for the optics, 33 empty bands, spin-polarised): 2.0 min on 16 vCPUs (Intel Xeon).", "Together these used 3.2 vCPU-hours."]}}